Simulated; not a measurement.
{"material": "amorphous SiO₂/largely crystalline HfO₂ with an oxide layer of 75% Sn and 25% Sr", "family": "dipole layers between amorphous silica and largely crystalline hafnia", "design": {"dopant": "Sr", "codopant": "Sn", "share": 75}, "added_cations_1e14_per_cm2": {"Sn": 5.44, "Sr": 1.81}, "method": "Learned potentials made this structure. NEP89 quenched the two films, and PET-MAD relaxed them, and then, with every mass set to 25 u, melted the middle of the stack at 5000 K, held it at 3200 K for 4.5 ps, cooled it to 1400 K in 9 ps and then to 100 K, and relaxed it. r²SCAN at 500 eV (PAW, Γ point, dipole correction) then relaxed it for up to 12 steps, towards 0.12 eV/Å. Atoms tagged 0 stayed where the potentials put them, and those tagged 2 moved as one body. The undoped stacks' and crystalline oxides' values were calculated beforehand in the DFT code, with the same PAW files. A threshold shift is the vacuum step of a blank, which is the same stack with a layer of HfO₂, less this stack's.", "check_against_measurements": "This method missed its check: for six elements, differences between mean shifts were 0.32 V off, where 0.25 was allowed and predicting no change gives 0.44. That supports a large change's direction, and not its size. The other quantities are unchecked. No measured shift was compared for Sn. Measured with Sr alone, in other stacks: the most negative of five caps of unknown dose (Kirsch et al., Applied Physics Letters, 2008), whose shifts were 0.25 to 0.6 V in size (Sivasubramani et al., VLSI Symposium 2007).", "limits": "There is no silicon channel, gate metal or fixed charge, and the layer was put at the interface by hand. The potentials have no explicit long-range electrostatics. PET-MAD's energies favour large dipoles more than r²SCAN's do, so it probably exaggerates differences between layers. The slab's free faces can set its gap. The melt's height is fixed by an assumed volume for each oxide, which the added thickness mostly repeats.", "note": "This is one small glass. Its step scatters from glass to glass by 0.6 to 1.2 V, depending on the layer, so only the mean of many is a prediction. A state's shares are as the DFT code divides it among the atoms, and another division would give other shares.", "zero_of_the_shifts": "The blank only adds HfO₂ to HfO₂, which should shift nothing, yet its vacuum step lies 0.26 ± 0.05 V from that of the stack with no layer, for an unknown cause. So the zero of these shifts is unsure by about that much, and those from the blank were mostly more negative than the measured ones.", "threshold_shift_of_all_cells_V": {"mean": -0.288, "standard_error": 0.073, "cells": 123, "mean_from_the_stack_with_no_layer": -0.022}, "r2SCAN": {"vacuum_step_hafnia_less_silica_eV": -0.544, "slab_gap_eV": 2.878, "highest_filled_state_shares": {"O": 0.93, "Si": 0.0, "Hf": 0.05, "Sr": 0.02, "Sn": 0.0}, "lowest_empty_state_shares": {"O": 0.6, "Si": 0.01, "Hf": 0.06, "Sr": 0.01, "Sn": 0.32}, "threshold_shift_V": 0.09, "largest_force_left_eV_per_angstrom": 0.07, "dopants": {"Sn": {"effective_coordination_number": 5.27, "oxygen_bond_angstrom": 2.046, "share_of_its_oxygens_on_Si": 0.3, "share_of_its_oxygens_on_Hf": 0.52}, "Sr": {"effective_coordination_number": 6.3, "oxygen_bond_angstrom": 2.664, "share_of_its_oxygens_on_Si": 0.47, "share_of_its_oxygens_on_Hf": 0.53}}, "Si_O_Si_bridges": 41, "oxygens_on_one_Si": 14, "O_O_bonds": 0}, "structure_from_the_learned_potentials": {"cell_angstrom": [10.5, 10.5, 30.0], "elements": "O O Si Si Si O O O Si O O Si O O Si O Si O Si Si O O O O O Si O Si O O O O Si O Si Si O O Si O O O O Si O O O O O O Si O O Si O O O O O O Si O Si O Si Si O O O Si Si O O O O O O O Hf O O Hf O Hf O Hf Hf O Hf O Hf Hf O O Hf O O O Hf O O O O O O Hf O O Hf O O Hf O O Hf O Hf O Hf O Hf Hf Hf O Hf O Hf O O O Hf O O O O O O O O O Hf O O Hf O Sr Sn O O O O O O O O O Sn O Sn Sn Sr Sn Sn O O O", "tags": "1110001110011001101110100001111000000010001001111010111100111110101110002211112111212211122112112221222112211121111121111221221112121211221111121111111111111111111111", "positions_angstrom": [[4.253, 9.043, 10.572], [8.662, 0.896, 12.647], [0.874, 6.771, 11.399], [5.177, 0.056, 7.147], [10.236, 8.836, 7.533], [8.065, 0.122, 8.846], [0.308, 0.389, 14.932], [1.986, 10.421, 10.683], [7.553, 6.04, 17.09], [1.141, 4.42, 7.927], [4.697, 5.555, 5.967], [1.656, 2.843, 12.16], [8.57, 7.125, 16.363], [2.021, 5.082, 5.562], [1.091, 3.98, 6.361], [1.858, 8.04, 11.417], [7.434, 10.288, 12.654], [6.965, 6.523, 7.11], [9.302, 10.301, 9.834], [4.855, 4.789, 9.762], [1.129, 6.122, 9.913], [5.476, 10.496, 8.71], [8.139, 7.007, 9.474], [4.266, 1.364, 6.748], [8.49, 2.088, 7.118], [3.159, 6.142, 6.092], [2.283, 10.496, 5.777], [5.255, 10.334, 10.312], [2.593, 4.114, 12.519], [1.768, 2.55, 10.544], [5.285, 6.203, 10.43], [9.384, 10.019, 6.737], [2.674, 8.983, 6.291], [4.204, 9.258, 6.868], [2.622, 1.268, 6.761], [8.585, 3.684, 6.774], [8.774, 4.814, 7.954], [2.877, 6.382, 7.68], [1.458, 1.152, 9.81], [6.706, 0.15, 6.541], [2.934, 7.616, 5.409], [1.292, 8.655, 7.122], [3.3, 9.662, 12.938], [8.154, 0.487, 7.268], [1.854, 2.555, 6.182], [8.814, 9.299, 11.041], [3.259, 4.708, 9.57], [4.055, 0.884, 14.966], [5.522, 3.657, 10.697], [9.471, 7.399, 7.34], [6.29, 3.633, 12.132], [7.084, 4.106, 6.183], [7.09, 7.484, 11.804], [8.991, 2.477, 12.89], [6.603, 10.164, 11.22], [4.489, 6.787, 12.822], [10.009, 3.853, 5.928], [5.543, 4.683, 8.33], [8.09, 9.107, 13.599], [9.732, 6.949, 11.554], [8.431, 7.692, 10.908], [6.504, 5.18, 12.637], [2.862, 9.282, 11.388], [2.164, 1.002, 8.32], [5.808, 6.484, 11.932], [2.068, 5.464, 8.743], [7.839, 3.159, 11.926], [4.494, 1.095, 10.965], [5.333, 2.877, 13.182], [8.352, 6.4, 7.973], [6.032, 5.204, 6.857], [10.206, 9.215, 9.114], [9.298, 3.344, 22.947], [1.792, 10.204, 22.328], [9.863, 1.68, 20.89], [1.458, 0.154, 18.791], [1.405, 3.454, 18.921], [2.53, 8.506, 20.537], [3.235, 8.605, 22.776], [4.88, 5.687, 18.921], [2.821, 4.973, 17.454], [6.328, 6.499, 20.237], [9.877, 8.688, 24.591], [5.909, 3.739, 21.87], [1.823, 1.61, 24.253], [3.004, 1.568, 22.59], [3.246, 9.129, 14.97], [4.929, 5.688, 21.743], [4.176, 6.365, 16.857], [4.052, 3.386, 22.743], [8.609, 1.425, 22.742], [0.635, 0.024, 20.677], [10.232, 8.705, 20.279], [6.733, 4.761, 23.487], [5.867, 10.128, 21.499], [0.393, 5.351, 15.936], [9.689, 7.038, 22.706], [7.135, 7.751, 24.518], [5.86, 6.625, 23.566], [10.169, 5.22, 20.958], [9.803, 10.18, 22.451], [1.428, 3.56, 22.453], [1.904, 8.656, 24.407], [4.399, 0.205, 20.153], [6.156, 0.305, 13.575], [0.549, 6.931, 24.166], [1.646, 6.82, 22.468], [1.986, 1.734, 20.894], [3.359, 9.619, 18.752], [8.154, 4.579, 16.708], [1.815, 5.035, 24.476], [5.784, 1.57, 18.962], [7.418, 2.229, 18.168], [4.356, 2.799, 17.83], [8.137, 2.625, 16.396], [5.087, 8.882, 15.388], [8.642, 5.248, 22.708], [3.832, 7.936, 17.94], [0.526, 3.389, 20.681], [10.136, 2.306, 17.052], [0.814, 7.021, 20.449], [2.946, 5.181, 22.767], [0.435, 3.393, 24.147], [2.95, 7.145, 15.236], [8.305, 8.548, 23.113], [9.819, 1.428, 24.435], [3.045, 5.69, 13.631], [6.783, 2.093, 22.376], [4.957, 3.035, 20.215], [7.302, 10.341, 23.111], [3.566, 4.234, 19.242], [9.839, 5.219, 24.488], [5.252, 0.058, 17.663], [5.319, 8.396, 22.329], [7.386, 4.747, 20.947], [6.383, 8.496, 20.155], [3.865, 6.771, 23.828], [4.23, 0.029, 23.014], [7.583, 6.506, 18.645], [7.384, 6.957, 22.104], [4.156, 2.806, 15.88], [7.069, 0.508, 20.154], [2.415, 5.102, 20.696], [0.611, 10.278, 24.041], [10.131, 9.32, 17.081], [9.359, 5.723, 14.003], [0.091, 7.274, 16.732], [0.072, 7.912, 14.829], [7.94, 0.168, 16.086], [2.551, 9.889, 16.681], [3.906, 4.643, 15.126], [2.338, 1.66, 13.003], [1.161, 6.097, 12.837], [6.143, 2.227, 15.803], [8.744, 3.025, 14.386], [0.766, 6.752, 18.489], [0.937, 0.641, 16.811], [0.017, 2.966, 12.483], [9.375, 9.551, 15.066], [4.273, 1.183, 12.929], [8.06, 9.283, 18.645], [5.953, 0.163, 15.685], [1.067, 3.865, 17.022], [10.296, 1.072, 9.941], [2.141, 2.348, 16.258], [6.082, 6.156, 16.439]]}, "structure_after_r2SCAN": {"cell_angstrom": [10.5, 10.5, 30.0], "elements": "O O Si Si Si O O O Si O O Si O O Si O Si O Si Si O O O O O Si O Si O O O O Si O Si Si O O Si O O O O Si O O O O O O Si O O Si O O O O O O Si O Si O Si Si O O O Si Si O O O O O O O Hf O O Hf O Hf O Hf Hf O Hf O Hf Hf O O Hf O O O Hf O O O O O O Hf O O Hf O O Hf O O Hf O Hf O Hf O Hf Hf Hf O Hf O Hf O O O Hf O O O O O O O O O Hf O O Hf O Sr Sn O O O O O O O O O Sn O Sn Sn Sr Sn Sn O O O", "tags": "1110001110011001101110100001111000000010001001111010111100111110101110002211112111212211122112112221222112211121111121111221221112121211221111121111111111111111111111", "positions_angstrom": [[4.186, 9.079, 10.536], [8.565, 0.975, 12.644], [0.804, 6.802, 11.359], [5.177, 0.056, 7.147], [10.236, 8.836, 7.533], [8.065, 0.122, 8.846], [0.127, 0.57, 14.826], [1.916, 10.453, 10.668], [7.379, 6.23, 16.988], [1.141, 4.42, 7.927], [4.697, 5.555, 5.967], [1.565, 2.937, 12.102], [8.432, 7.254, 16.239], [2.021, 5.082, 5.562], [1.091, 3.98, 6.361], [1.818, 8.052, 11.379], [7.315, 10.389, 12.643], [6.965, 6.523, 7.11], [9.303, 10.313, 9.822], [4.837, 4.821, 9.747], [1.106, 6.126, 9.893], [5.476, 10.496, 8.71], [8.083, 7.042, 9.446], [4.266, 1.364, 6.748], [8.49, 2.088, 7.118], [3.159, 6.142, 6.092], [2.283, 10.496, 5.777], [5.195, 10.362, 10.296], [2.491, 4.218, 12.448], [1.709, 2.606, 10.495], [5.24, 6.249, 10.392], [9.384, 10.019, 6.737], [2.674, 8.983, 6.291], [4.204, 9.258, 6.868], [2.622, 1.268, 6.761], [8.585, 3.684, 6.774], [8.774, 4.814, 7.954], [2.877, 6.382, 7.68], [1.424, 1.192, 9.787], [6.706, 0.15, 6.541], [2.934, 7.616, 5.409], [1.292, 8.655, 7.122], [3.216, 9.739, 12.887], [8.154, 0.487, 7.268], [1.854, 2.555, 6.182], [8.781, 9.34, 11.024], [3.246, 4.7, 9.558], [3.913, 0.993, 14.89], [5.49, 3.703, 10.694], [9.471, 7.399, 7.34], [6.218, 3.712, 12.14], [7.084, 4.106, 6.183], [7.035, 7.536, 11.77], [8.919, 2.558, 12.882], [6.54, 10.2, 11.2], [4.41, 6.892, 12.752], [10.009, 3.853, 5.928], [5.543, 4.683, 8.33], [7.932, 9.195, 13.573], [9.668, 6.991, 11.488], [8.368, 7.747, 10.87], [6.42, 5.262, 12.638], [2.795, 9.312, 11.354], [2.164, 1.002, 8.32], [5.739, 6.555, 11.897], [2.068, 5.464, 8.743], [7.759, 3.237, 11.929], [4.43, 1.14, 10.906], [5.206, 2.98, 13.155], [8.352, 6.4, 7.973], [6.032, 5.204, 6.857], [10.206, 9.215, 9.114], [9.022, 3.579, 22.805], [1.516, 10.439, 22.187], [9.602, 1.931, 20.745], [1.267, 0.346, 18.682], [1.178, 3.667, 18.784], [2.341, 8.7, 20.418], [2.959, 8.84, 22.635], [4.643, 5.85, 18.778], [2.612, 5.14, 17.309], [6.062, 6.724, 20.105], [9.601, 8.923, 24.45], [5.636, 3.965, 21.751], [1.547, 1.844, 24.112], [2.728, 1.803, 22.449], [3.123, 9.255, 14.916], [4.662, 5.93, 21.6], [4.017, 6.517, 16.78], [3.776, 3.621, 22.601], [8.333, 1.66, 22.601], [0.369, 0.29, 20.545], [10.021, 8.934, 20.142], [6.457, 4.996, 23.346], [5.594, 10.353, 21.382], [0.205, 5.504, 15.819], [9.413, 7.273, 22.564], [6.859, 7.986, 24.376], [5.584, 6.86, 23.425], [9.91, 5.463, 20.809], [9.527, 10.414, 22.31], [1.152, 3.795, 22.312], [1.628, 8.891, 24.265], [4.15, 0.454, 20.023], [6.034, 0.441, 13.52], [0.273, 7.166, 24.025], [1.37, 7.055, 22.326], [1.715, 1.981, 20.751], [3.15, 9.783, 18.664], [7.95, 4.74, 16.674], [1.539, 5.27, 24.334], [5.575, 1.779, 18.858], [7.253, 2.398, 18.115], [4.158, 2.978, 17.705], [7.965, 2.797, 16.352], [4.964, 9.01, 15.32], [8.366, 5.483, 22.566], [3.646, 8.122, 17.799], [0.258, 3.638, 20.534], [9.967, 2.45, 16.968], [0.568, 7.236, 20.323], [2.67, 5.416, 22.626], [0.159, 3.628, 24.006], [2.796, 7.275, 15.128], [8.029, 8.782, 22.972], [9.543, 1.663, 24.293], [2.941, 5.817, 13.559], [6.506, 2.344, 22.3], [4.706, 3.234, 20.092], [7.026, 10.576, 22.969], [3.306, 4.404, 19.114], [9.563, 5.454, 24.346], [5.093, 0.233, 17.582], [5.043, 8.631, 22.188], [7.111, 4.978, 20.804], [6.099, 8.727, 20.007], [3.589, 7.006, 23.687], [3.954, 0.264, 22.873], [7.355, 6.752, 18.526], [7.109, 7.198, 21.956], [3.998, 2.931, 15.763], [6.847, 0.743, 20.094], [2.165, 5.31, 20.552], [0.335, 10.513, 23.899], [9.964, 9.475, 16.977], [9.167, 5.887, 13.918], [-0.058, 7.431, 16.604], [-0.058, 8.084, 14.713], [7.779, 0.298, 16.023], [2.362, 10.042, 16.584], [3.783, 4.768, 15.026], [2.243, 1.754, 12.948], [1.031, 6.161, 12.82], [5.996, 2.362, 15.739], [8.66, 3.14, 14.361], [0.574, 6.93, 18.371], [0.762, 0.802, 16.701], [-0.07, 3.029, 12.425], [9.23, 9.706, 14.993], [4.166, 1.28, 12.859], [7.83, 9.482, 18.527], [5.806, 0.297, 15.63], [0.886, 4.011, 16.869], [10.267, 1.103, 9.895], [1.968, 2.498, 16.12], [5.921, 6.346, 16.312]]}, "run_times": ["melt and quench of 2 cells with the learned potential PET-MAD, 64 runs (166 atoms): 2,169 to 5,450 s each on 4 vCPUs (AMD EPYC, Intel Xeon).", "r²SCAN relaxation, 127 runs (166 atoms): 110 to 1,096 s each on 16 vCPUs (AMD EPYC, Intel Xeon).", "HSE06 single point, 4 runs (166 atoms): 696 to 1,161 s each on 16 vCPUs (Intel Xeon)."]}